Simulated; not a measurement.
{"formula": "La3Ni7Ru2", "space_group": "R-3m", "property": "orbital make-up of the electronic states", "method": {"name": "r²SCAN, with Löwdin's projections of the states", "program": "our DFT code", "known_error": "In our tests on 61 crystals, our DFT code and VASP agreed within 0.05 eV on a centre and 1 point on a share nine times in ten, but another choice of orbitals often changes a share by 10 to 60% of itself, and typically moves a centre by 0.1 eV, or by 0.3 for an early metal's d and 0.7 for a metal's p."}, "notes": ["Our DFT code projects the states on free atoms' orbitals, made orthogonal by Löwdin's method, and our own script averages over energy, so counts and shares are approximate.", "A shell's centre is the mean energy of the middle 80% of its filled states, over all its element's atoms, and its marks are the means around their 10% and 90% points. Its count includes its share of the bonds, so a formally empty shell has one too.", "Energies are from the Fermi level, and states are counted down to −12 eV, or −17 for La 5d. A shell may have gaps between its marks, so its centre is a mean and needn't be a level. Weight in a distant band can pull a mark far out, and the centre too.", "Densities of states are of both spins, and are converged to about 5%, except beside narrow peaks and in dips. Those at the Fermi level are averaged over about 0.1 eV, so beside a steep edge they take in its tail.", "The rest of the states lies in shells that aren't named, such as most elements' outer s, or in no orbital, as between the atoms. Most metals' empty p shells aren't projected on, so their neighbours' counts and shares take in part of that weight.", "The d shell of La is wide enough to take in part of the neighbours' states, so its weight in the filled states and at the Fermi level can be too high.", "The f shell of La is empty in the free atom, so its count is mixed in from other states, and its weight in the filled states and at the Fermi level depends much on the projection."], "structure": {"cell": {"a": 5.036, "c": 25.51}, "sites": [["La", "3a", 0, 0, 0], ["La", "6c", 0, 0, 0.1375], ["Ni", "3b", 0, 0, 0.5], ["Ni", "18h", 0.166, 0.834, 0.4153], ["Ru", "6c", 0, 0, 0.3319]], "relaxed_in": "r²SCAN", "starting_structure": "a calculated one from the Alexandria database"}, "values": {"filled_shells": {"La 5d": {"electrons_per_atom": 2.5, "centre_eV": -2.85, "lower_mark_eV": -5.0, "upper_mark_eV": -0.9}, "La 4f": {"electrons_per_atom": 0.3, "centre_eV": -1.85, "lower_mark_eV": -3.6, "upper_mark_eV": -0.5}, "Ni 3d": {"electrons_per_atom": 8.8, "centre_eV": -1.93, "lower_mark_eV": -3.3, "upper_mark_eV": -0.8}, "Ru 4d": {"electrons_per_atom": 7.3, "centre_eV": -2.67, "lower_mark_eV": -4.5, "upper_mark_eV": -0.6}}, "states_at_the_fermi_level_per_eV_per_atom": 0.52, "mean_states_per_eV_per_atom_in_ranges_from_the_fermi_level": {"−1.5 to 0 eV": 1.68, "−0.3 to 0 eV": 0.63, "0 to 0.3 eV": 0.95, "0 to 1.5 eV": 0.75}, "shares_at_the_fermi_level_percent": {"Ni 3d": 56, "Ru 4d": 17, "La 5d": 13, "La 4f": 1, "the rest": 12}, "states_at_the_fermi_level_per_eV_per_atom_of_its_element": {"La 5d": 0.28, "La 4f": 0.03, "Ni 3d": 0.5, "Ru 4d": 0.54}}, "ground_state": {"method": "r²SCAN", "program": "our DFT code", "energy_above_hull_meV_per_atom": 46, "magnetic_order": "none"}, "notes_on_the_results": {"notes": ["Within 1.5 eV of the Fermi level the density of states, per eV and atom and averaged over about 0.1 eV, is highest (3.26) at −1.30 eV. Within 1.5 eV of the Fermi level it is lowest (0.49) at −0.05 eV."]}, "run_times": {"this_property": ["Our DFT code, r²SCAN single point with density of states (12 atoms, 8×8×8 k-mesh, 15×15×15 k-mesh for the density of states): 81 s on 16 vCPUs (Intel Xeon)."]}}